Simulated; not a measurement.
{"material": "amorphous SiO₂/largely crystalline HfO₂ with an oxide layer of 75% V and 25% Y", "family": "dipole layers between amorphous silica and largely crystalline hafnia", "design": {"dopant": "V", "codopant": "Y", "share": 25}, "added_cations_1e14_per_cm2": {"V": 5.44, "Y": 1.81}, "method": "Learned potentials made this structure. NEP89 quenched the two films, and PET-MAD relaxed them, and then, with every mass set to 25 u, melted the middle of the stack at 5000 K, held it at 3200 K for 4.5 ps, cooled it to 1400 K in 9 ps and then to 100 K, and relaxed it. r²SCAN at 500 eV (PAW, Γ point, dipole correction) then relaxed it for up to 12 steps, towards 0.12 eV/Å. Atoms tagged 0 stayed where the potentials put them, and those tagged 2 moved as one body. The undoped stacks' and crystalline oxides' values were calculated beforehand in the DFT code, with the same PAW files. A threshold shift is the vacuum step of a blank, which is the same stack with a layer of HfO₂, less this stack's.", "check_against_measurements": "This method missed its check: for six elements, differences between mean shifts were 0.32 V off, where 0.25 was allowed and predicting no change gives 0.44. That supports a large change's direction, and not its size. The other quantities are unchecked. No measured shift was compared for V. Measured with Y alone, in other stacks: −0.14 V for 0.1 nm of its oxide, and −0.22 V for 0.7 nm (Zheng et al., IEEE Transactions on Electron Devices, 2022).", "limits": "There is no silicon channel, gate metal or fixed charge, and the layer was put at the interface by hand. The potentials have no explicit long-range electrostatics. PET-MAD's energies favour large dipoles more than r²SCAN's do, so it probably exaggerates differences between layers. The slab's free faces can set its gap. The melt's height is fixed by an assumed volume for each oxide, which the added thickness mostly repeats.", "note": "This is one small glass. Its step scatters from glass to glass by 0.6 to 1.2 V, depending on the layer, so only the mean of many is a prediction. A state's shares are as the DFT code divides it among the atoms, and another division would give other shares.", "zero_of_the_shifts": "The blank only adds HfO₂ to HfO₂, which should shift nothing, yet its vacuum step lies 0.26 ± 0.05 V from that of the stack with no layer, for an unknown cause. So the zero of these shifts is unsure by about that much, and those from the blank were mostly more negative than the measured ones.", "threshold_shift_of_all_cells_V": {"mean": -0.318, "standard_error": 0.074, "cells": 126, "mean_from_the_stack_with_no_layer": -0.05}, "r2SCAN": {"vacuum_step_hafnia_less_silica_eV": -0.549, "slab_gap_eV": 1.634, "highest_filled_state_shares": {"O": 0.95, "Si": 0.0, "Hf": 0.05, "V": 0.0, "Y": 0.0}, "lowest_empty_state_shares": {"O": 0.26, "Si": 0.01, "Hf": 0.01, "V": 0.72, "Y": 0.0}, "threshold_shift_V": -0.746, "largest_force_left_eV_per_angstrom": 0.103, "dopants": {"V": {"effective_coordination_number": 3.87, "oxygen_bond_angstrom": 1.707, "share_of_its_oxygens_on_Si": 0.32, "share_of_its_oxygens_on_Hf": 0.5}, "Y": {"effective_coordination_number": 5.56, "oxygen_bond_angstrom": 2.3, "share_of_its_oxygens_on_Si": 0.18, "share_of_its_oxygens_on_Hf": 0.64}}, "Si_O_Si_bridges": 42, "oxygens_on_one_Si": 12, "O_O_bonds": 0}, "structure_from_the_learned_potentials": {"cell_angstrom": [10.5, 10.5, 30.0], "elements": "O O Si O O O O Si O O O Si O O O Si O Si Si O O O O O O O Si O Si Si O O O Si O O Si O Si O Si O O O O Si O O Si O Si O O O O Si O O Si O O Si Si O O Si Si O Si Si O O O O Hf O O O O O O O O O Hf Hf O Hf Hf O O Hf O Hf O O O Hf O Hf Hf O O O O O O Hf Hf O O O Hf Hf O O Hf O Hf O O Hf O O O Hf O O O O Hf Hf O Hf O O O Hf O O O O Hf Hf O O O V O O V Y O O V O O O O V Y O O O O O O V V O", "tags": "10001001100001100100101100100110101011111001100111110011100001001111001122121112221222121112211211212121222122111212121122221221111222112111212111111111111111111111111111", "positions_angstrom": [[6.452, 8.956, 9.965], [10.329, 9.98, 5.504], [3.38, 1.358, 6.207], [6.757, 5.049, 8.4], [0.754, 9.452, 9.99], [6.169, 8.656, 5.703], [4.841, 9.188, 7.886], [3.674, 8.651, 11.933], [5.611, 5.589, 10.631], [3.032, 5.545, 5.278], [8.821, 7.913, 5.579], [7.364, 7.682, 6.247], [7.902, 3.769, 6.431], [8.477, 7.206, 10.151], [3.391, 1.951, 10.523], [0.332, 0.782, 6.322], [10.494, 8.426, 7.612], [4.283, 2.026, 9.176], [10.331, 9.633, 8.701], [9.469, 2.91, 8.428], [9.536, 3.501, 11.001], [4.723, 3.605, 9.028], [6.963, 3.354, 10.413], [5.399, 0.847, 9.378], [10.488, 4.592, 6.723], [1.016, 7.548, 5.313], [10.403, 3.311, 9.665], [3.54, 8.05, 5.941], [9.413, 3.357, 6.867], [5.01, 5.78, 12.1], [10.181, 6.566, 12.123], [0.295, 0.471, 7.925], [1.646, 0.508, 11.928], [10.304, 8.426, 5.982], [4.03, 4.483, 12.296], [1.853, 0.997, 5.886], [0.944, 9.593, 11.573], [5.911, 5.732, 13.463], [3.606, 8.79, 14.785], [7.624, 2.841, 12.834], [1.922, 1.883, 11.151], [9.912, 2.078, 6.0], [6.963, 6.157, 5.943], [2.086, 8.332, 14.648], [0.811, 4.6, 9.205], [3.625, 4.202, 6.044], [1.872, 6.428, 7.444], [2.047, 8.424, 11.95], [7.806, 8.396, 9.3], [4.026, 9.397, 10.541], [6.003, 4.384, 9.634], [4.101, 9.383, 13.322], [3.558, 1.579, 7.814], [3.666, 2.724, 5.355], [2.944, 3.443, 14.654], [5.159, 9.732, 9.399], [4.405, 7.217, 19.277], [4.324, 0.111, 5.74], [2.386, 6.914, 5.96], [5.187, 4.408, 6.412], [7.48, 7.823, 7.846], [8.668, 6.705, 11.68], [4.714, 9.126, 6.284], [2.556, 3.998, 7.268], [0.877, 2.068, 9.959], [8.043, 3.718, 11.57], [7.627, 1.613, 13.888], [1.651, 3.112, 12.199], [6.7, 4.818, 6.789], [1.29, 4.928, 7.68], [7.94, 5.284, 11.911], [8.795, 9.676, 9.183], [6.45, 5.716, 24.657], [1.2, 8.47, 22.897], [2.742, 3.506, 19.446], [1.191, 5.742, 22.705], [9.951, 7.662, 17.4], [6.33, 1.331, 14.749], [8.156, 4.892, 18.895], [4.704, 8.472, 22.885], [4.702, 0.497, 22.7], [6.45, 0.466, 24.653], [2.643, 3.79, 17.37], [2.947, 5.717, 24.651], [9.952, 9.59, 23.194], [8.198, 1.753, 24.29], [1.456, 7.608, 19.628], [8.199, 7.002, 24.287], [1.344, 0.556, 20.52], [0.936, 2.344, 19.637], [10.25, 4.802, 17.24], [4.7, 1.755, 24.284], [4.698, 3.22, 22.895], [4.656, 0.465, 20.554], [6.521, 4.42, 21.023], [9.95, 8.155, 24.722], [6.543, 6.946, 20.563], [8.111, 8.434, 16.671], [6.448, 8.157, 24.709], [4.858, 5.701, 20.513], [4.699, 7.007, 24.279], [4.553, 7.418, 15.072], [6.447, 2.907, 24.718], [5.737, 1.598, 19.368], [1.196, 3.218, 22.894], [9.947, 5.713, 24.657], [8.206, 8.467, 22.897], [10.159, 8.683, 19.387], [9.945, 4.337, 23.187], [9.946, 2.905, 24.715], [5.052, 4.837, 16.025], [9.915, 4.584, 21.02], [8.191, 5.821, 20.624], [2.946, 4.338, 23.187], [8.165, 8.595, 18.817], [2.953, 8.156, 24.708], [0.568, 7.535, 13.649], [9.953, 0.464, 24.666], [9.947, 3.584, 18.962], [4.712, 4.228, 19.16], [2.947, 2.906, 24.714], [2.953, 9.589, 23.183], [8.205, 0.491, 22.709], [4.701, 5.742, 22.702], [9.726, 7.119, 20.633], [1.198, 1.753, 24.286], [2.954, 0.465, 24.651], [10.268, 9.21, 12.57], [6.221, 8.684, 17.275], [6.204, 9.676, 20.975], [6.8, 3.2, 19.206], [6.45, 4.338, 23.189], [8.196, 3.214, 22.894], [1.196, 7.004, 24.286], [8.492, 2.458, 19.741], [1.899, 5.702, 13.368], [8.197, 5.741, 22.705], [0.999, 6.033, 20.694], [1.163, 9.999, 18.781], [2.916, 9.844, 21.058], [1.195, 0.495, 22.705], [10.191, 9.89, 20.975], [6.456, 9.59, 23.183], [6.11, 8.518, 19.326], [4.542, 9.853, 18.838], [1.201, 4.808, 19.213], [4.244, 7.163, 12.025], [8.592, 1.705, 16.598], [6.989, 9.141, 14.779], [2.944, 4.892, 21.022], [5.728, 6.187, 15.152], [2.867, 8.514, 18.193], [0.013, 6.259, 15.073], [9.958, 2.143, 17.4], [2.555, 4.236, 13.159], [3.809, 9.698, 16.077], [3.163, 1.88, 20.533], [8.106, 0.272, 13.051], [8.194, 0.009, 16.782], [0.382, 6.269, 16.731], [5.688, 0.277, 16.591], [7.826, 7.819, 12.568], [9.412, 8.573, 14.82], [1.986, 6.68, 17.023], [8.882, 2.0, 14.901], [4.41, 2.117, 16.64], [7.242, 2.554, 17.211], [3.789, 3.548, 16.214], [8.215, 9.129, 13.667], [7.183, 6.624, 15.828]]}, "structure_after_r2SCAN": {"cell_angstrom": [10.5, 10.5, 30.0], "elements": "O O Si O O O O Si O O O Si O O O Si O Si Si O O O O O O O Si O Si Si O O O Si O O Si O Si O Si O O O O Si O O Si O Si O O O O Si O O Si O O Si Si O O Si Si O Si Si O O O O Hf O O O O O O O O O Hf Hf O Hf Hf O O Hf O Hf O O O Hf O Hf Hf O O O O O O Hf Hf O O O Hf Hf O O Hf O Hf O O Hf O O O Hf O O O O Hf Hf O Hf O O O Hf O O O O Hf Hf O O O V O O V Y O O V O O O O V Y O O O O O O V V O", "tags": "10001001100001100100101100100110101011111001100111110011100001001111001122121112221222121112211211212121222122111212121122221221111222112111212111111111111111111111111111", "positions_angstrom": [[6.462, 8.96, 9.96], [10.329, 9.98, 5.504], [3.38, 1.358, 6.207], [6.757, 5.049, 8.4], [0.725, 9.44, 10.011], [6.169, 8.656, 5.703], [4.841, 9.188, 7.886], [3.724, 8.698, 11.952], [5.597, 5.62, 10.631], [3.032, 5.545, 5.278], [8.821, 7.913, 5.579], [7.364, 7.682, 6.247], [7.902, 3.769, 6.431], [8.541, 7.28, 10.178], [3.413, 1.963, 10.521], [0.332, 0.782, 6.322], [10.494, 8.426, 7.612], [4.295, 2.026, 9.172], [10.331, 9.633, 8.701], [9.469, 2.91, 8.428], [9.543, 3.558, 10.994], [4.723, 3.605, 9.028], [6.959, 3.407, 10.469], [5.421, 0.855, 9.358], [10.488, 4.592, 6.723], [1.016, 7.548, 5.313], [10.401, 3.339, 9.665], [3.54, 8.05, 5.941], [9.413, 3.357, 6.867], [5.069, 5.83, 12.133], [10.22, 6.642, 12.209], [0.295, 0.471, 7.925], [1.677, 0.535, 11.907], [10.304, 8.426, 5.982], [4.122, 4.512, 12.391], [1.853, 0.997, 5.886], [0.975, 9.619, 11.583], [6.014, 5.826, 13.469], [3.741, 8.874, 14.81], [7.71, 2.94, 12.887], [1.953, 1.929, 11.17], [9.912, 2.078, 6.0], [6.963, 6.157, 5.943], [2.225, 8.401, 14.668], [0.807, 4.625, 9.202], [3.625, 4.202, 6.044], [1.872, 6.428, 7.444], [2.097, 8.468, 11.963], [7.82, 8.415, 9.294], [4.048, 9.42, 10.539], [5.997, 4.402, 9.648], [4.18, 9.458, 13.318], [3.558, 1.579, 7.814], [3.666, 2.724, 5.355], [3.015, 3.584, 14.775], [5.174, 9.741, 9.394], [4.685, 7.434, 19.476], [4.324, 0.111, 5.74], [2.386, 6.914, 5.96], [5.187, 4.408, 6.412], [7.48, 7.823, 7.846], [8.72, 6.801, 11.725], [4.714, 9.126, 6.284], [2.556, 3.998, 7.268], [0.895, 2.121, 9.986], [8.07, 3.8, 11.595], [7.792, 1.742, 13.971], [1.744, 3.13, 12.258], [6.7, 4.818, 6.789], [1.29, 4.928, 7.68], [7.977, 5.376, 11.895], [8.784, 9.709, 9.141], [6.767, 5.89, 24.803], [1.517, 8.644, 23.042], [3.07, 3.664, 19.606], [1.508, 5.916, 22.851], [10.176, 7.783, 17.501], [6.515, 1.44, 14.849], [8.473, 5.049, 19.02], [5.021, 8.646, 23.031], [5.019, 0.671, 22.846], [6.767, 0.64, 24.798], [2.922, 3.922, 17.516], [3.264, 5.891, 24.797], [10.269, 9.764, 23.34], [8.515, 1.927, 24.435], [1.733, 7.752, 19.75], [8.516, 7.176, 24.433], [1.652, 0.711, 20.667], [1.248, 2.466, 19.709], [10.568, 4.943, 17.394], [5.017, 1.929, 24.429], [5.015, 3.394, 23.04], [4.947, 0.629, 20.7], [6.823, 4.591, 21.156], [10.266, 8.329, 24.867], [6.879, 7.107, 20.636], [8.349, 8.587, 16.768], [6.764, 8.331, 24.854], [5.164, 5.893, 20.659], [5.016, 7.181, 24.424], [4.737, 7.538, 15.08], [6.764, 3.081, 24.864], [5.972, 1.849, 19.559], [1.512, 3.392, 23.04], [10.264, 5.887, 24.803], [8.523, 8.641, 23.042], [10.442, 8.852, 19.519], [10.262, 4.511, 23.333], [10.263, 3.079, 24.86], [5.22, 4.976, 16.075], [10.23, 4.732, 21.154], [8.502, 5.954, 20.77], [3.263, 4.512, 23.333], [8.449, 8.843, 18.896], [3.27, 8.33, 24.854], [0.678, 7.594, 13.709], [10.27, 0.638, 24.812], [10.257, 3.706, 19.087], [5.0, 4.46, 19.283], [3.264, 3.08, 24.86], [3.27, 9.763, 23.329], [8.522, 0.665, 22.855], [5.018, 5.916, 22.847], [10.011, 7.27, 20.729], [1.515, 1.927, 24.432], [3.271, 0.639, 24.796], [10.336, 9.266, 12.632], [6.461, 8.746, 17.371], [6.493, 9.846, 21.1], [7.093, 3.391, 19.331], [6.767, 4.512, 23.334], [8.513, 3.388, 23.04], [1.514, 7.178, 24.431], [8.772, 2.614, 19.854], [1.976, 5.749, 13.354], [8.514, 5.915, 22.851], [1.3, 6.179, 20.83], [1.457, 10.149, 18.921], [3.228, 9.992, 21.171], [1.512, 0.669, 22.851], [10.502, 10.035, 21.114], [6.773, 9.764, 23.329], [6.422, 8.701, 19.456], [4.872, 10.069, 18.911], [1.518, 4.946, 19.363], [4.29, 7.207, 12.06], [8.786, 1.865, 16.673], [7.161, 9.277, 14.848], [3.256, 5.058, 21.167], [5.904, 6.298, 15.164], [3.161, 8.676, 18.364], [0.25, 6.348, 15.196], [10.159, 2.282, 17.476], [2.632, 4.274, 13.23], [3.997, 9.789, 16.093], [3.437, 2.047, 20.719], [8.298, 0.396, 13.155], [8.386, 0.15, 16.806], [0.654, 6.421, 16.851], [5.862, 0.347, 16.653], [7.895, 7.938, 12.604], [9.554, 8.611, 14.876], [2.248, 6.883, 17.137], [9.044, 2.181, 14.968], [4.639, 2.243, 16.656], [7.466, 2.718, 17.318], [3.98, 3.674, 16.284], [8.367, 9.228, 13.72], [7.358, 6.763, 15.804]]}, "run_times": ["melt and quench of 2 cells with the learned potential PET-MAD, 64 runs (170 atoms): 2,615 to 6,395 s each on 4 vCPUs (AMD EPYC, Intel Xeon).", "r²SCAN relaxation, 128 runs (170 atoms): 99 to 728 s each on 16 vCPUs (AMD EPYC, Intel Xeon).", "HSE06 single point, 4 runs (170 atoms): 606 to 1,028 s each on 16 vCPUs (AMD EPYC, Intel Xeon)."]}